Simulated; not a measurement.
{"formula": "BaV2O6", "space_group": "P-31m", "property": "Seebeck coefficient against doping and temperature", "of": {"carriers": "electrons"}, "method": {"name": "Boltzmann equation at a constant relaxation time, on r²SCAN's bands with spin–orbit coupling", "program": "The DFT code and BoltzTraP2 26.3.1", "known_error": "In our only tests with gaps over 1 eV in r²SCAN, on three oxides and TiCoSb, whose gaps reach 2.2 eV, it fell short of all 14 measured coefficients, typically by a third."}, "notes": ["BoltzTraP2 interpolated the bands from 145 k-points that symmetry leaves distinct, and misses further points near the edges by about 1 meV.", "Each mass is that of one parabolic band with as many electrons and the same conductivity or Seebeck coefficient.", "While one sign of carrier conducts, the coefficient depends on how the relaxation time changes with energy, and not on its length. The second set of values has scattering in proportion to the density of states, which in doped crystals missed measurements by more, nearly always falling short, and sometimes had the wrong sign.", "Doping only moves the Fermi level in the static crystal's bands, which is crude at 10²¹ per cm³. Phonon drag and polarons are left out, and whether the crystal can be so doped or so heated isn't calculated.", "The remaining notes are on the crystal's structure and ground state.", "The gap in r²SCAN is typically 20 to 30% too narrow, by our tests."], "caution": "Some of these results are doubtful; see the notes after them.", "structure": {"cell": {"a": 5.025, "c": 5.607}, "sites": [["Ba", "1a", 0, 0, 0], ["V", "2d", "1/3", "2/3", 0.5], ["O", "6k", 0.4213, 0, 0.3037]], "relaxed_in": "r²SCAN", "starting_structure": "a calculated one from the Alexandria database"}, "values": {"net_doping_per_cm3": [1e+18, 1e+19, 1e+20, 1e+21], "seebeck_coefficient_microvolt_per_K": {"300 K": [-690, -491, -293, -102], "600 K": [-750, -551, -353, -157], "900 K": [-780, -582, -383, -185]}, "seebeck_coefficient_with_scattering_by_density_of_states_microvolt_per_K": {"300 K": [-679, -481, -283, -93], "600 K": [-736, -538, -339, -142], "900 K": [-764, -565, -367, -167]}, "seebeck_coefficient_by_axis_microvolt_per_K": {"a": {"300 K": [-690, -491, -293, -102], "600 K": [-750, -551, -353, -157], "900 K": [-780, -582, -383, -184]}, "c": {"300 K": [-692, -494, -300, -142], "600 K": [-817, -622, -426, -241], "900 K": [-919, -727, -530, -339]}}, "conductivity_over_relaxation_time_1e18_per_ohm_m_s": {"300 K": [0.017, 0.17, 1.7, 16], "600 K": [0.016, 0.16, 1.6, 15], "900 K": [0.014, 0.14, 1.4, 13]}, "conductivity_over_relaxation_time_by_axis_1e18_per_ohm_m_s": {"a": {"300 K": [0.025, 0.25, 2.5, 24], "600 K": [0.023, 0.23, 2.3, 22], "900 K": [0.021, 0.21, 2.1, 20]}, "c": {"300 K": [3.9e-05, 0.00039, 0.0038, 0.039], "600 K": [4.7e-05, 0.00047, 0.0048, 0.055], "900 K": [7e-05, 0.0007, 0.0071, 0.081]}}, "undoped_seebeck_coefficient_microvolt_per_K": {"900 K": 42}, "undoped_seebeck_coefficient_with_scattering_by_density_of_states_microvolt_per_K": {"900 K": 680}, "undoped_seebeck_coefficient_by_axis_microvolt_per_K": {"a": {"900 K": -163}, "c": {"900 K": 1190}}, "undoped_conductivity_over_relaxation_time_1e18_per_ohm_m_s": {"900 K": 0.00013}, "undoped_conductivity_over_relaxation_time_by_axis_1e18_per_ohm_m_s": {"a": {"900 K": 0.00017}, "c": {"900 K": 6e-05}}, "undoped_carriers_of_each_sign_per_cm3": {"900 K": 4400000000000000.0}, "fermi_level_above_the_conduction_band_bottom_eV": {"300 K": [-0.15, -0.09, -0.03, 0.06], "600 K": [-0.35, -0.23, -0.11, 0.04], "900 K": [-0.56, -0.38, -0.2, 0.0]}, "conductivity_mass_in_electron_masses": {"300 K": [1.7, 1.7, 1.7, 1.8], "600 K": [1.8, 1.8, 1.8, 1.9], "900 K": [2.0, 2.0, 2.0, 2.1]}, "seebeck_mass_in_electron_masses": {"300 K": [4.6, 4.6, 4.5, 3.7], "600 K": [3.6, 3.6, 3.6, 3.3], "900 K": [3.1, 3.1, 3.0, 2.8]}, "highest_power_factor_over_relaxation_time_1e10_W_per_m_K2_s": {"300 K": 20, "600 K": 37, "900 K": 46}, "doping_at_that_power_factor_per_cm3": {"300 K": 4e+20, "600 K": 8e+20, "900 K": 1e+21}, "seebeck_coefficient_at_that_power_factor_microvolt_per_K": {"300 K": -169, "600 K": -173, "900 K": -185}, "gap_of_these_bands_eV": 1.83}, "ground_state": {"method": "r²SCAN", "program": "dft", "energy_above_hull_meV_per_atom": 94, "magnetic_order": "none"}, "notes_on_the_results": {"notes": ["The bands have a gap of 1.83 eV, against a gap of 1.84 eV without spin–orbit coupling.", "Within 0.3 eV of their bottom, the conduction bands have minima at a point near k = (0.67, −0.33, 0.15) (2 valleys). Here k is in the reciprocal axes of the conventional cell. Valleys with a barrier of under 15 meV between them count as one.", "The undoped values hang on the gap, and the coefficient above all on the assumption that electrons and holes have the same relaxation time. At 900 K they hold only for a perfect crystal, since a real one's defects can outnumber so few carriers. At 900 K the coefficient can be tens of μV/K off, since the sums count no state over 18 kT from the Fermi level. At 300 and 600 K the gap is too wide for the sums to give them.", "The values without an axis are for grains of all orientations side by side. It can conduct under 5% as well along c as it does at best, so the coefficient there is of little use.", "The highest power factor is sought among the dopings of 10¹⁷ to 10²¹ per cm³ that give the coefficient the carriers' own sign, and leave the Fermi level within 0.5 eV of the gap. At 900 K it is still rising at one of those limits.", "The remaining notes are on the crystal's structure and ground state.", "The crystal lies 94 meV per atom above another structure of this formula, one from the Materials Project in space group C222."]}, "run_times": {"this_property": ["r²SCAN+SOC single point with band energies, 2 runs (9 atoms, 81 k-points): 12 s (bands at 55 k-points) and 16 s (bands at 130 k-points) on 16 vCPUs (Intel Xeon).", "BoltzTraP2, band interpolation and Boltzmann transport (9 atoms, 13 bands, 145 irreducible k-points): 6 s on 4 vCPUs (AMD EPYC).", "BoltzTraP2, band interpolation and search for valleys (9 atoms, 13 bands, 145 irreducible k-points): 2 s on 4 vCPUs (AMD EPYC).", "Together these used 8.0 vCPU-minutes."]}}